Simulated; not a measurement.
{"formula": "Mn12SiP3", "space_group": "P1", "property": "orbital make-up of the electronic states", "method": {"name": "r²SCAN, with Löwdin's projections of the states", "program": "our DFT code", "known_error": "In our tests on 61 crystals, our DFT code and VASP agreed within 0.05 eV on a centre and 1 point on a share nine times in ten, but another choice of orbitals often changes a share by 10 to 60% of itself, and typically moves a centre by 0.1 eV, or by 0.3 for an early metal's d and 0.7 for a metal's p."}, "notes": ["Our DFT code projects the states on free atoms' orbitals, made orthogonal by Löwdin's method, and our own script averages over energy, so counts and shares are approximate.", "A shell's centre is the mean energy of the middle 80% of its filled states, over all its element's atoms, and its marks are the means around their 10% and 90% points. Its count includes its share of the bonds, so a formally empty shell has one too.", "Energies are from the Fermi level, and states are counted down to −12 eV, or −17 for Si 3p and P 3p. A shell may have gaps between its marks, so its centre is a mean and needn't be a level. Weight in a distant band can pull a mark far out, and the centre too.", "Densities of states are of both spins, and are converged to about 5%, except beside narrow peaks and in dips. Those at the Fermi level are averaged over about 0.1 eV, so beside a steep edge they take in its tail.", "The rest of the states lies in shells that aren't named, such as most elements' outer s, or in no orbital, as between the atoms. Most metals' empty p shells aren't projected on, so their neighbours' counts and shares take in part of that weight.", "The remaining notes are on the crystal's structure and ground state.", "r²SCAN can give a metal moments that are too large, or that the real one lacks, and can choose the wrong order.", "r²SCAN's large moments on Mn made several metals' volumes over 5% too large in our tests."], "caution": "The crystal's structure or ground state is in some doubt; see the notes after the results.", "structure": {"cell": {"a": 4.722, "b": 7.069, "c": 7.102, "alpha": 83.6, "beta": 70.79, "gamma": 70.12}, "sites": [["Mn", "1a", 0, 0, 0], ["Mn", "1a", 0.0077, 0.2901, 0.224], ["Mn", "1a", 0.1249, 0.1424, 0.5841], ["Mn", "1a", 0.2855, 0.7688, 0.6362], ["Mn", "1a", 0.3172, 0.5706, 0.281], ["Mn", "1a", 0.4294, 0.9199, 0.2203], ["Mn", "1a", 0.5502, 0.347, 0.5618], ["Mn", "1a", 0.5936, 0.3537, 0.9428], ["Mn", "1a", 0.6454, 0.9815, 0.7988], ["Mn", "1a", 0.8507, 0.9333, 0.4216], ["Mn", "1a", 0.8902, 0.5694, 0.6558], ["Mn", "1a", 0.9452, 0.6295, 1.0041], ["Si", "1a", 0.1617, 0.2936, 0.8573], ["P", "1a", 0.4362, 0.7155, 0.9501], ["P", "1a", 0.5351, 0.2032, 0.2666], ["P", "1a", 0.7429, 0.6253, 0.3634]], "relaxed_in": "r²SCAN", "starting_structure": "a calculated one from the Materials Project"}, "values": {"filled_shells": {"Mn 3d": {"electrons_per_atom": 5.7, "centre_eV": -2.71, "lower_mark_eV": -4.7, "upper_mark_eV": -0.8}, "Si 3p": {"electrons_per_atom": 3.4, "centre_eV": -3.99, "lower_mark_eV": -6.4, "upper_mark_eV": -1.2}, "P 3p": {"electrons_per_atom": 4.1, "centre_eV": -5.16, "lower_mark_eV": -7.0, "upper_mark_eV": -1.8}}, "states_at_the_fermi_level_per_eV_per_atom": 0.61, "mean_states_per_eV_per_atom_in_ranges_from_the_fermi_level": {"−1.5 to 0 eV": 0.77, "−0.3 to 0 eV": 0.68, "0 to 0.3 eV": 0.53, "0 to 1.5 eV": 0.77}, "shares_at_the_fermi_level_percent": {"Mn 3d": 78, "P 3p": 6, "Si 3p": 4, "the rest": 13}, "states_at_the_fermi_level_per_eV_per_atom_of_its_element": {"Mn 3d": 0.64, "Si 3p": 0.34, "P 3p": 0.18}}, "ground_state": {"method": "r²SCAN", "program": "our DFT code", "energy_above_hull_meV_per_atom": 44, "magnetic_order": "antiferromagnetic"}, "notes_on_the_results": {"notes": ["Within 1.5 eV of the Fermi level the density of states, per eV and atom and averaged over about 0.1 eV, is highest (1.02) at +1.30 eV. Within 1.5 eV of the Fermi level it is lowest (0.51) at +0.15 eV.", "The remaining notes are on the crystal's structure and ground state.", "A non-collinear magnetic order, of which none was calculated, is likely to be lower."]}, "run_times": {"this_property": ["Our DFT code, r²SCAN single point with density of states (32 atoms, 128 k-points, 686-point k-mesh for the density of states, spin-polarised): 14 min on 16 vCPUs (AMD EPYC)."]}}